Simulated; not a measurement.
{"formula": "BiMg30NiO32", "space_group": "Pmmm", "property": "orbital make-up of the electronic states", "method": {"name": "r²SCAN+U (U = 2.4 eV on Ni), with Löwdin's projections of the states", "program": "our DFT code", "known_error": "In our tests on eleven compounds of Cr to Ni, VASP's U, which acts on other orbitals than our DFT code's, gave the d states 1 to 9 points more of the valence edge, in one made the lowest empty state another band's, and moved the d states' centre up by up to 0.4 eV and the anion's p down by up to 0.6 in the five where those were compared, while another choice of orbitals often changes a share by 10 to 60% of itself."}, "notes": ["Our DFT code projects the states on free atoms' orbitals, made orthogonal by Löwdin's method, and our own script averages over energy, so counts and shares are approximate.", "A shell's centre is the mean energy of the middle 80% of its filled states, over all its element's atoms, and its marks are the means around their 10% and 90% points. Its count includes its share of the bonds, so a formally empty shell has one too.", "What a shell has below the lowest energy that is counted, as in the 2s bands of N, O and F, is left out, so its count can be short.", "Energies are from the valence-band top, and states are counted down to −12 eV, or −17 for Bi 6s. A shell may have gaps between its marks, so its centre is a mean and needn't be a level. Weight in a distant band can pull a mark far out, and the centre too.", "The U lowers the filled states of the shell that it acts on and raises the empty ones, so these figures depend on its size.", "The shares of the highest filled and the lowest empty state are means over any states that are degenerate with them. Those within 0.3 eV can differ, since a flatter band nearby can outweigh that state.", "These states are calculated without spin–orbit coupling, which would split Bi 6p.", "The remaining notes are on the crystal's structure and ground state.", "In our tests on oxides, the gap in r²SCAN with a U missed measured ones by 0.5 eV on average, and was about as often too wide as too narrow.", "With spin–orbit coupling a gap in r²SCAN+U is usually too narrow, so it needn't be nearer the real one than the gap without.", "r²SCAN+U can choose the wrong magnetic order, or give one to a crystal that really has none.", "With a U, an order of the d orbitals can distort a crystal far more than it really does."], "caution": "Some of these results are doubtful; see the notes after them.", "values": {"filled_shells": {"Bi 6s": {"electrons_per_atom": 1.7, "centre_eV": -10.68, "lower_mark_eV": -13.4, "upper_mark_eV": -3.0}, "Bi 6p": {"electrons_per_atom": 1.4, "centre_eV": -8.42, "lower_mark_eV": -8.9, "upper_mark_eV": -6.5}, "Ni 3d": {"electrons_per_atom": 8.9, "centre_eV": -1.91, "lower_mark_eV": -4.5, "upper_mark_eV": -0.5}, "O 2p": {"electrons_per_atom": 5.5, "centre_eV": -6.14, "lower_mark_eV": -8.1, "upper_mark_eV": -4.8}}, "shares_within_0.3_eV_of_the_valence_band_top_percent": {"Ni 3d": 86, "O 2p": 11, "the rest": 3}, "shares_within_0.3_eV_of_the_conduction_band_bottom_percent": {"Bi 6p": 11, "O 2p": 10, "Bi 6s": 2, "the rest": 78}, "shares_of_the_highest_filled_state_percent": {"Ni 3d": 86, "O 2p": 12, "the rest": 2}, "shares_of_the_lowest_empty_state_percent": {"O 2p": 3, "Bi 6s": 3, "the rest": 94}, "other_spins_edge_below_the_valence_band_top_eV": 0.84, "other_spins_edge_above_the_conduction_band_bottom_eV": 0.01, "top_and_bottom_have_opposite_spins": true}, "structure": {"cell": {"a": 8.484, "b": 8.522, "c": 8.53}, "sites": [["Bi", "1a", 0, 0, 0], ["Mg", "1b", 0.5, 0, 0], ["Mg", "1c", 0, 0, 0.5], ["Mg", "1d", 0.5, 0, 0.5], ["Mg", "1e", 0, 0.5, 0], ["Mg", "1g", 0, 0.5, 0.5], ["Mg", "1h", 0.5, 0.5, 0.5], ["Mg", "4u", 0, 0.2585, 0.2568], ["Mg", "4v", 0.5, 0.2539, 0.2486], ["Mg", "4w", 0.2584, 0, 0.257], ["Mg", "4x", 0.2546, 0.5, 0.2494], ["Mg", "4y", 0.2614, 0.2601, 0], ["Mg", "4z", 0.252, 0.2519, 0.5], ["Ni", "1f", 0.5, 0.5, 0], ["O", "2i", 0.2656, 0, 0], ["O", "2j", 0.2511, 0, 0.5], ["O", "2k", 0.2451, 0.5, 0], ["O", "2l", 0.2474, 0.5, 0.5], ["O", "2m", 0, 0.2665, 0], ["O", "2n", 0, 0.2517, 0.5], ["O", "2o", 0.5, 0.2368, 0], ["O", "2p", 0.5, 0.2478, 0.5], ["O", "2q", 0, 0, 0.2671], ["O", "2r", 0, 0.5, 0.253], ["O", "2s", 0.5, 0, 0.2549], ["O", "2t", 0.5, 0.5, 0.2669], ["O", "8A", 0.2491, 0.2493, 0.2491]], "relaxed_in": "r²SCAN+U (U = 2.4 eV on Ni)", "starting_structure": "a calculated one from the Materials Project"}, "ground_state": {"method": "r²SCAN+U", "program": "our DFT code", "energy_above_hull_meV_per_atom": 81, "magnetic_order": "ferromagnetic", "kind_of_order_is_decided_in_this_method": false}, "notes_on_the_results": {"notes": ["The rest of the states lies in shells that aren't named, such as most elements' outer s, or in no orbital, as between the atoms. At the conduction-band bottom it is so large that the named shells are a poor description. Most metals' empty p shells aren't projected on, so their neighbours' counts and shares take in part of that weight.", "The remaining notes are on the crystal's structure and ground state.", "The crystal's structure is within 0.1 Å of space group P4/mmm.", "The crystal's relaxation began in space group P4/mmm with 64 atoms in the primitive cell, and didn't keep that symmetry.", "The magnetic order is undecided, since the lowest states are too close to rank with confidence. The spins lie 8.5 Å or more apart and hardly couple, so they would be paramagnetic at all but the lowest temperatures.", "The electrons with a U may settle in several states, and this is the lowest that a search found in this cell.", "The ground state's band edges weren't searched for again with spin–orbit coupling, so its gap with that may be too wide."]}, "run_times": {"this_property": ["Our DFT code, r²SCAN+U single point with density of states (64 atoms, 3×3×3 k-mesh, 7×7×7 k-mesh for the density of states, spin-polarised): 13 min on 16 vCPUs (Intel Xeon)."]}}